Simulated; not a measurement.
{"formula": "Ca3PdAg2", "space_group": "Cmmm", "property": "optical response and colour of a metal", "method": {"name": "r²SCAN", "program": "dft", "known_error": "In our tests on 21 metals, its reflectance near 633 nm missed the measured one by 4 percentage points in the median, but by 19 to 28 in copper, TiN and AuAl₂, and in an earlier test by 38 in VN."}, "notes": ["The spectrum is that of independent particles, without local fields or spin–orbit coupling. The free electrons' damping isn't calculated, but taken as 0.1 eV. The transitions between bands are smeared by 0.1 eV, and their lifetimes, which would smooth peaks and dips, are left out.", "A reflectance is a flat surface's at normal incidence, and the colour is that of its mirror reflection in daylight. They and ε are means over polarisations. The film is free-standing and has that mean ε, and the sunlight is AM1.5G. The sphere is far smaller than the wavelength, and a value for a range is a mean over photon energy.", "r²SCAN puts the filled d bands of Ag too high, so any transitions from them begin too low, in a true metal by some tenths of an eV.", "The lowest plasmon is taken as the first energy at which ε₁ rises through zero with an ε₂ under 2, or under 5 if that zero is sharp. The strongest peak of energy loss can lie far higher. Over 8 eV ε₁ often grazes zero, so the plasmon can be many eV wide, and another zero could have counted. Its energy hasn't been tested against measurement."], "values": {"unscreened_plasma_energy_of_free_electrons_eV": 5.58, "least_unscreened_plasma_energy_over_polarisations_eV": 5.5, "polarisation_of_plasmon_and_onset": "none, as they are those of the mean ε", "lowest_plasmon_eV": 10.36, "interband_onset_eV": null, "reflectance_percent": {"450 nm": 53, "550 nm": 72, "633 nm": 76, "650 nm": 77}, "permittivity_at_633_nm": {"ε1": -12, "ε2": 7.0}, "interband_ε2": {"0.5 eV": 15, "0.75 eV": 11, "1 eV": 16, "1.25 eV": 20, "1.5 eV": 20, "2 eV": 6.2, "3 eV": 3.8, "5 eV": 3.3}, "plasmonic_quality_−ε1/ε2_at_633_nm": 1.7, "colour_CIELAB": {"L*": 88, "a*": -2, "b*": 16, "C*": 16}, "sunlight_absorbed_by_an_opaque_piece_percent": 29, "daylight_through_a_10_nm_film_percent": 52, "width_of_hyperbolic_range_eV": 0.0, "absorption_of_a_small_sphere_in_water_um2_per_um3": {"400 to 700 nm": 47, "700 to 1350 nm": 5.0}, "mean_interband_ε2_from_800_to_2500_nm": 16}, "structure": {"cell": {"a": 5.109, "b": 15.321, "c": 7.304}, "sites": [["Ca", "4k", 0, 0, 0.2431], ["Ca", "8n", 0, 0.3298, 0.2385], ["Pd", "4i", 0, 0.1636, 0], ["Ag", "2b", 0.5, 0, 0], ["Ag", "2c", 0.5, 0, 0.5], ["Ag", "4j", 0, 0.1658, 0.5]], "relaxed_in": "r²SCAN", "starting_structure": "a calculated one from the Alexandria database"}, "ground_state": {"method": "r²SCAN", "program": "dft", "energy_above_hull_meV_per_atom": 28, "magnetic_order": "none"}, "notes_on_the_results": {"notes": ["The free electrons' plasma energy is 5.58 eV (5.6 along a, 5.5 along b and 5.6 along c). The mean ε₁ first rises through zero at 4.13 eV, but with an ε₂ of 2.6 that is too damped to count as a plasmon. With such a loss a zero counts only if its width is under a fifth of its energy, and this one's width is 1.38 eV. The lowest zero that is sharp, or has little loss, is the plasmon at 10.36 eV.", "Up to 8 eV, the mean ε₂ of the transitions between bands has local peaks of 20 at 1.3 eV and 4.6 at 6.0 eV. It is already over 1 at 0.3 eV, the lowest energy that is looked at, so no onset is given. A clear window, in which it stays under 1 just above the plasmon, is looked for only where the plasmon lies under 5 eV.", "At 633 nm, depending on the polarisation, it reflects 77% along a, 77% along b and 75% along c, a contrast of 3 points by the unrounded values.", "Between 0.5 and 5 eV, a small sphere of it in water absorbs with its most prominent peak at 3.60 eV, where its cross-section for each volume is 83 μm² per μm³ and ε is −1.6 + 3.3i for the polarisation that absorbs most. The sphere's plasmon needs ε₁ near −3.5 and a small ε₂.", "From 6.03 eV to 6.15 eV, ε₁ is negative for one polarisation and positive for another. But to count as hyperbolic it has to be larger in size than ε₂ in both, and no such range is 0.05 eV wide. Within that stretch it comes nearest at 6.07 eV, where ε is 0.28 + 4.4i along a, 0.13 + 4.5i along b and −0.31 + 4.9i along c."]}, "run_times": {"this_property": ["r²SCAN single point with independent-particle optics (12 atoms, 192 k-points, 96-point k-mesh for the optics, 208 bands, k·p interpolation between the k-points): 4.0 min on 4 vCPUs (Intel Xeon)."]}}